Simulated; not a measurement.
{"material": "MoSTe on WTeSe", "family": "stacked monolayers of transition-metal dichalcogenides", "design": {"first": "WTeSe", "second": "MoSTe"}, "what": "The band offsets of one monolayer on another. The barrier for an electron is the second sheet's conduction edge less the first's, and for a hole the first's valence edge less the second's. Where a sheet's two faces are of different elements, the one named last faces the other sheet. A polar sheet's free structure may be given either way up. No sheet's stability was tested. Structures are Cartesian, in Å.", "method": "Each free sheet is relaxed in r²SCAN+rVV10 within its structure type, after a rough relaxation in PBEsol. Its band edges against the vacuum are HSE06's, with r²SCAN's shift by spin–orbit coupling. A slightly strained common cell, relaxed in r²SCAN+rVV10, adds the dipole that joining makes. It stands for a twisted or incommensurate stack, on which the spacing and binding depend. The sheets' mixing of states and screening of each other are left out, as are excitons, and an alloy is one ordered cell. All is in VASP, without spin polarisation.", "check_against_measurements": {"summary": "Five measured barriers for electrons, all between dichalcogenides of Mo, W or Pt, were missed by 0.07 eV on average, and the difference between two that share a sheet by 0.13 eV, against 0.29 for predicting no change. Three are differences of excitons' energies that neglect their binding, so are probably too small (Baranowski 2017, Catanzaro 2023, Zhao 2024), one is converted from a valence offset (Li 2021, with Goryca 2019's gaps), and the only one from tunnelling spectra was missed by 0.26 eV (Zhang 2025). No polar sheet, no sheet of Zr, Hf or Pd, and no gap or binding energy was checked.", "properties": {"barrier for electrons": {"bar": "missed, with only five measured junctions and four independent changes, where it asks for six of each (their error in a change was 0.13 eV, against 0.29 for predicting none)", "least_change_taken_as_resolved": "0.3 eV"}}, "failed": {"barrier for holes": "an error in a change of 1.12 eV, against a bar of 0.35 and 1.07 for predicting no change, mostly through three doubtful measurements among nine"}}, "first": {"name": "WTeSe", "formula": "WTeSe", "structure_type": "trigonal prisms, like MoS₂", "edges_against_the_facing_vacuum_eV": {"r2SCAN": {"valence": -5.487, "conduction": -4.011}, "HSE06": {"valence": -5.675, "conduction": -3.876}, "HSE06_with_spin_orbit_shift": {"valence": -5.42, "conduction": -3.926}}, "edges_in_this_cell's_zone": ["K", "K"], "gap_eV": 1.493, "least_direct_gap_eV": 1.493, "vacuum_rise_from_far_to_facing_side_eV": 0.772, "before_relaxing": {"symbols": ["Se", "W", "Te"], "cell": [[3.3667, 0.0, 0.0], [-1.68335, 2.915648, 0.0], [0.0, 0.0, 17.626594]], "positions": [[-0.0, 1.943765, 7.0], [0.0, 0.0, 8.681272], [-0.0, 1.943765, 10.626594]]}, "relaxed": {"symbols": ["Se", "W", "Te"], "cell": [[3.420132, 0.0, 0.0], [-1.710066, 2.961921, 0.0], [0.0, 0.0, 17.471381]], "positions": [[-0.0, 1.974614, 7.0], [-0.0, 0.0, 8.614194], [-0.0, 1.974614, 10.471381]]}}, "second": {"name": "MoSTe", "formula": "MoTeS", "structure_type": "trigonal prisms, like MoS₂", "edges_against_the_facing_vacuum_eV": {"r2SCAN": {"valence": -4.525, "conduction": -3.407}, "HSE06": {"valence": -4.752, "conduction": -3.243}, "HSE06_with_spin_orbit_shift": {"valence": -4.738, "conduction": -3.248}}, "edges_in_this_cell's_zone": ["0.06 Å⁻¹ from Γ", "K"], "gap_eV": 1.49, "least_direct_gap_eV": 1.747, "vacuum_rise_from_far_to_facing_side_eV": -1.564, "before_relaxing": {"symbols": ["S", "Mo", "Te"], "cell": [[3.1571, 0.0, 0.0], [-1.57855, 2.734129, 0.0], [0.0, 0.0, 17.622371]], "positions": [[-0.0, 1.822753, 7.0], [0.0, 0.0, 8.576602], [-0.0, 1.822753, 10.622371]]}, "relaxed": {"symbols": ["S", "Mo", "Te"], "cell": [[3.353592, 0.0, 0.0], [-1.676796, 2.904296, 0.0], [0.0, 0.0, 17.358721]], "positions": [[-0.0, 1.936197, 7.0], [-0.0, 0.0, 8.468787], [-0.0, 1.936197, 10.358721]]}}, "alignment": "type II, with electrons in WTeSe and holes in MoSTe, 0.90 eV apart", "barriers_from_first_into_second_eV": {"electron": 0.588, "hole": -0.591}, "stack": {"principal_strains": [[-0.0097, -0.0097], [0.01, 0.01]], "spacing_A": 3.725, "rigid_binding_meV_per_A2": 17.87, "rise_of_second_sheet_by_the_dipole_eV": -0.091, "before_relaxing": {"symbols": ["Se", "W", "Te", "Se", "W", "Te", "Se", "W", "Te", "Se", "W", "Te", "Se", "W", "Te", "Se", "W", "Te", "Se", "W", "Te", "S", "Mo", "Te", "S", "Mo", "Te", "S", "Mo", "Te", "S", "Mo", "Te", "S", "Mo", "Te", "S", "Mo", "Te", "S", "Mo", "Te"], "cell": [[8.961227, 0.0, 0.0], [-4.480614, 7.76065, 0.0], [0.0, 0.0, 24.259102]], "positions": [[3.840526, 0.73911, 10.471381], [5.760789, 1.108664, 8.857187], [3.840526, 0.73911, 7.0], [3.200438, 4.065103, 10.471381], [5.120701, 4.434657, 8.857187], [3.200438, 4.065103, 7.0], [0.640088, 1.847774, 10.471381], [2.56035, 2.217329, 8.857187], [0.640088, 1.847774, 7.0], [2.56035, 7.391096, 10.471381], [0.0, 0.0, 8.857187], [2.56035, 7.391096, 7.0], [-0.0, 5.173767, 10.471381], [1.920263, 5.543322, 8.857187], [-0.0, 5.173767, 7.0], [6.400876, 2.956438, 10.471381], [-0.640088, 3.325993, 8.857187], [6.400876, 2.956438, 7.0], [-3.200438, 6.282431, 10.471381], [-1.280175, 6.651986, 8.857187], [-3.200438, 6.282431, 7.0], [2.230263, 4.974212, 17.259102], [1.590175, 6.821986, 15.790315], [2.230263, 4.974212, 13.900381], [4.790613, 2.756884, 17.259102], [4.150526, 4.604657, 15.790315], [4.790613, 2.756884, 13.900381], [7.350964, 0.539555, 17.259102], [6.710876, 2.387329, 15.790315], [7.350964, 0.539555, 13.900381], [-0.970175, 3.865548, 17.259102], [-1.610263, 5.713322, 15.790315], [-0.970175, 3.865548, 13.900381], [1.590175, 1.648219, 17.259102], [0.950088, 3.495993, 15.790315], [1.590175, 1.648219, 13.900381], [-0.330088, 7.191541, 17.259102], [3.510438, 1.278664, 15.790315], [-0.330088, 7.191541, 13.900381], [5.430701, 6.082877, 17.259102], [0.31, 0.17, 15.790315], [5.430701, 6.082877, 13.900381]]}, "relaxed": {"symbols": ["Se", "W", "Te", "Se", "W", "Te", "Se", "W", "Te", "Se", "W", "Te", "Se", "W", "Te", "Se", "W", "Te", "Se", "W", "Te", "S", "Mo", "Te", "S", "Mo", "Te", "S", "Mo", "Te", "S", "Mo", "Te", "S", "Mo", "Te", "S", "Mo", "Te", "S", "Mo", "Te"], "cell": [[8.961227, 0.0, 0.0], [-4.480614, 7.76065, 0.0], [0.0, 0.0, 24.561075]], "positions": [[3.839194, 0.741627, 10.500733], [5.760373, 1.108654, 8.873003], [3.840407, 0.739111, 7.000648], [3.201462, 4.064188, 10.500154], [5.121495, 4.433745, 8.872209], [3.200591, 4.065204, 7.000497], [0.636288, 1.849735, 10.497375], [2.559929, 2.217831, 8.872304], [0.640166, 1.847655, 7.000285], [2.55817, 7.386562, 10.497488], [-0.0008, 0.000159, 8.871183], [2.56037, 7.391265, 7.000365], [0.001115, 5.174192, 10.500771], [1.920134, 5.542034, 8.871376], [-6.1e-05, 5.173867, 7.000496], [6.40287, 2.956134, 10.50172], [-0.640523, 3.32687, 8.871478], [6.400813, 2.956371, 7.000687], [-3.197642, 6.283523, 10.492277], [-1.278451, 6.652892, 8.87159], [-3.200541, 6.282396, 7.0], [2.230507, 4.973662, 17.560663], [1.590007, 6.822512, 16.102279], [2.228503, 4.976842, 14.221804], [4.790979, 2.756914, 17.56017], [4.14918, 4.603861, 16.102798], [4.789194, 2.756226, 14.220965], [7.350743, 0.540699, 17.560809], [6.710662, 2.388204, 16.102446], [7.352027, 0.543769, 14.225164], [-0.970138, 3.865374, 17.56025], [-1.609981, 5.712228, 16.102501], [-0.970428, 3.864151, 14.220961], [1.590292, 1.649491, 17.560982], [0.95026, 3.49639, 16.101464], [1.594994, 1.64693, 14.224905], [-0.330347, 7.191031, 17.560654], [3.511395, 1.278239, 16.102669], [-0.329729, 7.189904, 14.222016], [5.4304, 6.080662, 17.561075], [0.310273, 0.170566, 16.10385], [5.428114, 6.081341, 14.230082]]}}, "run_times": ["r²SCAN+rVV10 relaxation of a free sheet in VASP, on 9×9 k-points (3 atoms): 325 s on 16 vCPUs (Intel Xeon).", "r²SCAN and HSE06 bands of a free sheet in VASP, on 18×18 k-points, 2 runs (3 atoms): 241 to 262 s each on 16 vCPUs (Intel Xeon).", "r²SCAN bands of a free sheet with spin–orbit coupling in VASP, on 36×36 k-points, 2 runs (3 atoms): 333 to 470 s each on 16 vCPUs (AMD EPYC, Intel Xeon).", "r²SCAN+rVV10 relaxation of a free sheet in VASP, on 10×10 k-points (3 atoms): 472 s on 16 vCPUs (Intel Xeon).", "r²SCAN+rVV10 search for the stack's spacing in VASP, on 3×3 k-points (42 atoms): 3,399 s on 16 vCPUs (Intel Xeon).", "r²SCAN+rVV10 relaxation of the stack in VASP, on 3×3 k-points (42 atoms): 1,297 s on 16 vCPUs (AMD EPYC).", "r²SCAN+rVV10 energy and dipole of the stack in VASP, on 3×3 k-points (42 atoms): 737 s on 16 vCPUs (AMD EPYC).", "r²SCAN+rVV10 energy and dipole of the stack's lower sheet in VASP, on 3×3 k-points (21 atoms): 434 s on 16 vCPUs (AMD EPYC).", "r²SCAN+rVV10 energy and dipole of the stack's upper sheet in VASP, on 3×3 k-points (21 atoms): 691 s on 16 vCPUs (AMD EPYC)."]}